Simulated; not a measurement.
{"property": "binding energies and charge levels of a defect pair", "host": "zinc-blende AlAs", "formula": "AlAs", "space_group": "F-43m", "defect": "Be on a site of Al next to Si on a site of Al", "symbol": "Be_Al–Si_Al", "method": "The defects' values and the gaps are calculated by DFT, and not measured. The main ones are the hybrid HSE06's, with r²SCAN's beside them where those were obtained. The program is the DFT code (and for some runs version 0.2.0), a plane-wave PAW code, at 420 eV, with one mean-value k-point in each supercell. In every functional the cell is held at r²SCAN's lattice, and the host's sites and the distances between them are r²SCAN's. At each charge r²SCAN relaxed many starts in the small cell (sites, bonds made or broken, spins and random moves), and the best of those in the main cell. HSE06 then relaxed the best few at the charges that might be stable, with further starts where a carrier might settle on one atom. In the main cell the lowest states' energies add r²SCAN's change from that k-point to a 2×2×2 mesh. Charged cells have Kumagai and Oba's correction (Phys. Rev. B 89, 195205), by our own code, with the static permittivity. Band edges are the perfect crystal's in the same functional, a hybrid's from a coarse mesh plus r²SCAN's change to a fine one, and they aren't shifted to the measured gap. As a check of the size, r²SCAN's lowest structures were relaxed again in the large cell. There is no spin–orbit coupling, dispersion term or vibrational energy. Each run's spin is collinear and fixed. Open shells with no net spin were tried only on dangling bonds in a covalent crystal, or where some moments had turned over by themselves. Holes on separate anions were mostly tried only with parallel spins, so their net spin is undecided.", "known_error": "Against 60 measured levels of pairs, most of them in Si and none a deep one in an oxide, this method's HSE06 missed by 0.09 eV on average and by at most 0.42, so close levels or spins may be in the wrong order, and 14 of the 60 came out metastable or at or beyond a band's edge. Against 18 measured binding energies HSE06 missed by 0.21 eV on average and by at most 0.74, nearly always binding too strongly. Other functionals' values weren't checked against measurements. Levels in wide-gap oxides and nitrides are probably less sure, since they move with the share of exact exchange. The large cell moved about 95% of r²SCAN's levels and bindings by 0.09 eV or less, though it tends to move a layered host's further. Searching 61 defects again, with three times the random moves, found a lower state in HSE06 for 5 of them, by 0.2 to 0.5 eV, and at 7 of 183 stable charges.", "definitions": "The two parts are nearest neighbours of their kinds of site, and an interstitial lies beside its partner or on an atom beside it. A binding energy is the separate parts' energy less the pair's, so it's positive where they attract. At a fixed charge the parts share it in the cheapest way that their counted states allow, which may leave a hole (h⁺) or an electron (e⁻) to the crystal. At a given Fermi level each has its own stable charge, and electrons come and go at that level. A neutral defect is the lowest of its neutral state and its charged ones with their carriers given to the crystal, at the band's edge or self-trapped. Each charge has the lowest sites, shape and spin that were found for it, so a level may join states on unlike sites. Levels are thermodynamic. Stable charges, structures and unlabelled values are HSE06's. A level at or just beyond an edge is of a localised state, and may lie inside the real gap, above all where HSE06's is too narrow. Another functional's values are for the same charges, from its own valence band, and may lie outside its own gap. They're left out where no such state was obtained in it, or its lowest isn't counted. A state isn't counted if a carrier has over 30% of its weight spread on the far half of the atoms, so shallow, hydrogen-like levels are missing, and such a donor or acceptor shows as charged across the gap. Nor is one in which the host breaks down at an extreme charge, by joining its anions with more holes than the parts bring or by further atoms leaving their sites, though most that have a milder charge's shape do count, as do most pairs with v_O at +2. Such states weren't searched in full. A state's energy is its cell's less the perfect cell's, with its electrons exchanged at the valence band's top and no reservoir for its atoms. Its nearest atoms are in Å from its middle. An atom's moment is the spin in its share of the cell, which can be a neighbour's dangling bond's. A small v is a vacancy.", "notes_with_values_in_HSE06_unless_they_name_another_method": [], "band_gap_eV": {"HSE06": 2.09, "r2SCAN": 1.82}, "binding_energies": {"at_fixed_charge": [{"reaction": "Be_Al(-1) + Si_Al(+1) → Be_Al–Si_Al(0)", "binding_eV": {"HSE06": 0.36, "r2SCAN": 0.36, "r2SCAN_in_the_large_cell": 0.36}}], "by_fermi_level_in_HSE06": [{"fermi_level": "the valence band's top", "reaction": "Be_Al(-1) + Si_Al(+1) → Be_Al–Si_Al(0)", "binding_eV": {"HSE06": 0.36}}, {"fermi_level": "mid-gap", "reaction": "Be_Al(-1) + Si_Al(+1) → Be_Al–Si_Al(0)", "binding_eV": {"HSE06": 0.36}}, {"fermi_level": "the conduction band's bottom", "reaction": "Be_Al(-1) + Si_Al(+1) → Be_Al–Si_Al(0)", "binding_eV": {"HSE06": 0.36}}], "between_neutral_defects_in_HSE06": {"binding_eV": {"HSE06": 2.46}, "with_their_carriers_in_the_crystal": ["Be_Al(-1)", "Si_Al(+1)"]}, "further_apart_in_r2SCAN": {"charge": 0, "about": "Some pairings beyond nearest neighbours, on the nearest pair's kinds of site, each relaxed once at its spin, with no search. A negative energy means that it's bound more strongly.", "pairings": [{"sites_apart_Å": 5.68, "energy_above_the_nearest_pair_eV": {"r2SCAN": 0.09}}]}}, "stable_charges_in_HSE06": [0], "charge_transition_levels": [], "parts_alone": {"Be_Al": {"stable_charges_in_HSE06": [-1], "charge_transition_levels": []}, "Si_Al": {"stable_charges_in_HSE06": [1], "charge_transition_levels": [], "levels_at_or_just_beyond_an_edge_in_HSE06": [{"transition": "(+1/-1)", "above_valence_band_eV": {"HSE06": 2.14, "r2SCAN": 1.92, "r2SCAN_in_the_large_cell": 1.92}, "below_conduction_band_in_HSE06_eV": -0.05}]}}, "states": [{"method": "HSE06, with r²SCAN's change to the finer mesh in its energy", "charge": 0, "stable_for_fermi_levels_eV": [0.0, 2.09], "net_spin_μB": 0, "structure": "One Be lies on a 4-fold site of Al, with 4 As at 2.28 to 2.35 Å. One Si lies on a 4-fold site of Al, with 4 As at 2.39 to 2.40 Å. Those two atoms are 3.95 Å apart.", "energy_eV": {"HSE06": 348.387}, "of_which_Kumagai_Oba_correction_eV": 0, "nearest_atoms": ["Be 0.03 -1.40 1.40", "Si -0.03 1.40 -1.40", "As 1.32 -0.08 2.74", "As 1.32 -2.74 0.08", "As -1.34 -2.71 2.71", "As -1.30 -0.03 0.03", "As 1.37 2.80 -0.05", "As 1.37 0.05 -2.80", "As -1.39 2.80 -2.80"]}, {"method": "HSE06, with r²SCAN's change to the finer mesh in its energy", "charge": -2, "stable_for_fermi_levels_eV": null, "net_spin_μB": 0, "structure": "One Si lies between the sites, with 3 As at 2.40 to 2.41 Å and 3 Al at 2.93 to 2.94 Å. One Be lies on a 4-fold site of Al, with 4 As at 2.29 to 2.31 Å. A 4-fold site of Al is empty, 1.39 Å from the Si and 5.70 Å from the Be. Those two atoms are 5.01 Å apart.", "energy_eV": {"HSE06": 353.235}, "of_which_Kumagai_Oba_correction_eV": 0.465}], "search": {"charges_tried": [-2, -1, 0, 1, 2], "r2SCAN_relaxations_in_the_small_cell": 209, "r2SCAN_relaxations_in_the_main_cell": 11, "HSE06_relaxations": 3}, "host_crystal": {"lattice": "relaxed in r²SCAN", "primitive_cell_Å": ["2.8390 -2.8390 0.0000", "-2.8390 0.0000 -2.8389", "2.8390 2.8390 0.0000"], "atoms_Å": ["Al 0.0000 0.0000 0.0000", "As 1.4195 -1.4195 -1.4195"], "static_permittivity_in_r2SCAN_xx_yy_zz": [10.2, 10.2, 10.2], "supercells": {"small": {"atoms": 64, "nearest_image_Å": 11.4}, "main": {"atoms": 216, "nearest_image_Å": 17.0, "matrix": [[-3, -6, -3], [-3, 0, 3], [-3, 0, -3]], "k_point": [0.23, -0.23, -0.25]}, "large": {"atoms": 512, "nearest_image_Å": 22.7}}}, "run_times": ["search of many r²SCAN relaxations, four at a time, in the small cell, 9 runs (64 atoms): 402 to 1,494 s each on 16 vCPUs (AMD EPYC).", "r²SCAN relaxation, in the main cell, 13 runs: 5 to 16 s each on one H100.", "HSE06 band edges, in the primitive cell (2 atoms): 7 s on 32 vCPUs (AMD EPYC).", "r²SCAN band edges, in the primitive cell, 2 runs (2 atoms): 5 to 24 s each on 32 vCPUs (AMD EPYC).", "HSE06 relaxation, in the main cell, 4 runs: 11 to 2,296 s each on one H100.", "r²SCAN single point, in the main cell on 2×2×2 k-points, 8 runs: 9 s each on one H100.", "r²SCAN single point, in the main cell, 2 runs: 4 s each on one H100.", "r²SCAN relaxation, in the large cell, 2 runs: 11 to 14 s each on one H100."]}